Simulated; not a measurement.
{"formula": "C18H15ClN2O2", "space_group": "P-1", "property": "electric field gradients and quadrupole couplings", "method": {"name": "r²SCAN+rVV10", "program": "dft", "known_error": "In our tests on 74 crystals, 83 quadrupole couplings of various elements lay typically 10% from the measured ones, and within 25% four times in five, though small ones can be far off."}, "notes": ["The gradients are for atoms at rest. Vzz is the tensor's principal value of largest size. A coupling is the size of eQVzz/h, for the isotope's tabulated quadrupole moment Q (Stone, IAEA, INDC(NDS)-0833, 2021). A site's number counts its element's sites in the structure's order.", "Our tests had no ²H, and no ¹⁴N in a molecule. Where water or a CH₃, NH₃ or NH₄ group turns, a measured coupling is an average, and can be far smaller.", "The remaining notes are on the crystal's structure and ground state.", "In a crystal of molecules, the gap in r²SCAN+rVV10 was typically 35 to 45% narrower than by G₀W₀ in our tests."], "caution": "Some of these results are doubtful; see the notes after them.", "structure": {"cell": {"a": 8.586, "b": 9.1, "c": 9.711, "alpha": 86.42, "beta": 72.4, "gamma": 88.18}, "sites": [["C", "2i", -0.0089, 0.2491, 0.0377], ["C", "2i", 0.0215, 0.653, 0.8426], ["C", "2i", 0.054, 0.5603, 0.2581], ["C", "2i", 0.0821, 0.4556, 0.6223], ["C", "2i", 0.089, 0.4602, 0.1489], ["C", "2i", 0.1589, 0.669, 0.721], ["C", "2i", 0.1664, 0.125, 0.8276], ["C", "2i", 0.1855, 0.5739, 0.6104], ["C", "2i", 0.1845, 0.986, 0.3468], ["C", "2i", 0.1964, 0.0399, 0.2074], ["C", "2i", 0.259, 0.0596, 0.431], ["C", "2i", 0.2809, 0.1695, 0.151], ["C", "2i", 0.2944, 0.2226, 0.9962], ["C", "2i", 0.3423, 0.3852, 0.9617], ["C", "2i", 0.3466, 0.1867, 0.3741], ["C", "2i", 0.3499, 0.1359, 0.7564], ["C", "2i", 0.3573, 0.2423, 0.2344], ["C", "2i", 0.4147, 0.1267, 0.8863], ["H", "2i", 0.107, 0.3796, 0.5364], ["H", "2i", 0.0925, 0.1754, 0.7634], ["H", "2i", 0.1384, 0.6492, 0.2484], ["H", "2i", 0.1177, 0.8858, 0.3906], ["H", "2i", 0.1299, 0.0106, 0.8576], ["H", "2i", 0.1425, 0.9796, 0.1406], ["H", "2i", 0.2439, 0.7562, 0.7156], ["H", "2i", 0.249, 0.0167, 0.5399], ["H", "2i", 0.2654, 0.592, 0.0126], ["H", "2i", 0.3797, 0.2417, 0.6959], ["H", "2i", 0.3998, 0.0481, 0.6836], ["H", "2i", 0.4062, 0.2446, 0.4382], ["H", "2i", 0.4075, 0.0134, 0.9316], ["H", "2i", 0.4235, 0.3435, 0.193], ["H", "2i", 0.4609, 0.8347, 0.1371], ["O", "2i", 0.1336, 0.7896, 0.9894], ["O", "2i", 0.4701, 0.4243, 0.8725], ["N", "2i", 0.141, 0.2057, 0.959], ["N", "2i", 0.2305, 0.485, 0.0332], ["Cl", "2i", 0.3441, 0.6027, 0.4518]], "relaxed_in": "r²SCAN+rVV10", "starting_structure": "a measured one from the Crystallography Open Database"}, "values": {"sites": {"C1": {"Vzz_1e21_V_per_m2": 2.9, "asymmetry": 0.49}, "C2": {"Vzz_1e21_V_per_m2": 1.59, "asymmetry": 0.52}, "C3": {"Vzz_1e21_V_per_m2": 2.48, "asymmetry": 0.22}, "C4": {"Vzz_1e21_V_per_m2": 2.78, "asymmetry": 0.22}, "C5": {"Vzz_1e21_V_per_m2": -2.62, "asymmetry": 0.14}, "C6": {"Vzz_1e21_V_per_m2": 2.56, "asymmetry": 0.09}, "C7": {"Vzz_1e21_V_per_m2": 3.38, "asymmetry": 0.14}, "C8": {"Vzz_1e21_V_per_m2": -3.28, "asymmetry": 0.69}, "C9": {"Vzz_1e21_V_per_m2": 2.96, "asymmetry": 0.19}, "C10": {"Vzz_1e21_V_per_m2": 2.93, "asymmetry": 0.11}, "C11": {"Vzz_1e21_V_per_m2": 2.87, "asymmetry": 0.2}, "C12": {"Vzz_1e21_V_per_m2": 2.27, "asymmetry": 0.85}, "C13": {"Vzz_1e21_V_per_m2": 2.81, "asymmetry": 0.39}, "C14": {"Vzz_1e21_V_per_m2": 3.43, "asymmetry": 0.62}, "C15": {"Vzz_1e21_V_per_m2": 3.0, "asymmetry": 0.11}, "C16": {"Vzz_1e21_V_per_m2": 0.78, "asymmetry": 0.92}, "C17": {"Vzz_1e21_V_per_m2": 3.03, "asymmetry": 0.11}, "C18": {"Vzz_1e21_V_per_m2": 1.44, "asymmetry": 0.61}, "H1": {"Vzz_1e21_V_per_m2": 2.84, "asymmetry": 0.06, "isotope": "2H", "quadrupole_coupling_size_MHz": 0.196, "highest_NQR_line_MHz": 0.15}, "H2": {"Vzz_1e21_V_per_m2": 2.77, "asymmetry": 0.05, "isotope": "2H", "quadrupole_coupling_size_MHz": 0.192, "highest_NQR_line_MHz": 0.146}, "H3": {"Vzz_1e21_V_per_m2": 2.85, "asymmetry": 0.09, "isotope": "2H", "quadrupole_coupling_size_MHz": 0.197, "highest_NQR_line_MHz": 0.152}, "H4": {"Vzz_1e21_V_per_m2": 2.89, "asymmetry": 0.06, "isotope": "2H", "quadrupole_coupling_size_MHz": 0.2, "highest_NQR_line_MHz": 0.153}, "H5": {"Vzz_1e21_V_per_m2": 2.66, "asymmetry": 0.05, "isotope": "2H", "quadrupole_coupling_size_MHz": 0.184, "highest_NQR_line_MHz": 0.14}, "H6": {"Vzz_1e21_V_per_m2": 2.74, "asymmetry": 0.07, "isotope": "2H", "quadrupole_coupling_size_MHz": 0.189, "highest_NQR_line_MHz": 0.146}, "H7": {"Vzz_1e21_V_per_m2": 2.87, "asymmetry": 0.06, "isotope": "2H", "quadrupole_coupling_size_MHz": 0.198, "highest_NQR_line_MHz": 0.152}, "H8": {"Vzz_1e21_V_per_m2": 2.93, "asymmetry": 0.06, "isotope": "2H", "quadrupole_coupling_size_MHz": 0.203, "highest_NQR_line_MHz": 0.155}, "H9": {"Vzz_1e21_V_per_m2": 3.3, "asymmetry": 0.19, "isotope": "2H", "quadrupole_coupling_size_MHz": 0.228, "highest_NQR_line_MHz": 0.182}, "H10": {"Vzz_1e21_V_per_m2": 2.75, "asymmetry": 0.01, "isotope": "2H", "quadrupole_coupling_size_MHz": 0.19, "highest_NQR_line_MHz": 0.143}, "H11": {"Vzz_1e21_V_per_m2": 2.81, "asymmetry": 0.01, "isotope": "2H", "quadrupole_coupling_size_MHz": 0.194, "highest_NQR_line_MHz": 0.146}, "H12": {"Vzz_1e21_V_per_m2": 2.85, "asymmetry": 0.06, "isotope": "2H", "quadrupole_coupling_size_MHz": 0.197, "highest_NQR_line_MHz": 0.15}, "H13": {"Vzz_1e21_V_per_m2": 2.72, "asymmetry": 0.03, "isotope": "2H", "quadrupole_coupling_size_MHz": 0.188, "highest_NQR_line_MHz": 0.142}, "H14": {"Vzz_1e21_V_per_m2": 2.68, "asymmetry": 0.08, "isotope": "2H", "quadrupole_coupling_size_MHz": 0.185, "highest_NQR_line_MHz": 0.142}, "H15": {"Vzz_1e21_V_per_m2": 2.8, "asymmetry": 0.03, "isotope": "2H", "quadrupole_coupling_size_MHz": 0.193, "highest_NQR_line_MHz": 0.147}, "O1": {"Vzz_1e21_V_per_m2": -14.4, "asymmetry": 0.41, "isotope": "17O", "quadrupole_coupling_size_MHz": 8.91, "highest_NQR_line_MHz": 2.59}, "O2": {"Vzz_1e21_V_per_m2": -15.0, "asymmetry": 0.11, "isotope": "17O", "quadrupole_coupling_size_MHz": 9.28, "highest_NQR_line_MHz": 2.78}, "N1": {"Vzz_1e21_V_per_m2": -8.32, "asymmetry": 0.17, "isotope": "14N", "quadrupole_coupling_size_MHz": 4.11, "highest_NQR_line_MHz": 3.25}, "N2": {"Vzz_1e21_V_per_m2": -7.7, "asymmetry": 0.28, "isotope": "14N", "quadrupole_coupling_size_MHz": 3.8, "highest_NQR_line_MHz": 3.12}, "Cl": {"Vzz_1e21_V_per_m2": 35.6, "asymmetry": 0.11, "Vzz_axis": "towards a neighbouring C", "isotope": "35Cl", "quadrupole_coupling_size_MHz": 70.3, "highest_NQR_line_MHz": 35.2}}}, "ground_state": {"method": "r²SCAN+rVV10", "program": "dft", "energy_above_hull_meV_per_atom": 215, "magnetic_order": "none"}, "notes_on_the_results": {"notes": ["By Löwdin's projections, Cl's p orbital along the axis of Vzz holds 1.26 electrons, and the two across it 1.93 each on average. These counts move charge from anions to cations, so they compare only between sites with like neighbours, and to about 0.03 electron. In our tests such counts followed large changes of a gradient, but not always those of about 10%.", "Where the asymmetry is near 1, Vzz's sign and axis say little.", "The remaining notes are on the crystal's structure and ground state.", "Its volume ends 7% smaller than in the measured structure from which it began. The calculation leaves out thermal and zero-point expansion."]}, "run_times": {"this_property": ["r²SCAN+rVV10 single point with electric field gradients (76 atoms, 60 k-points): 32 s on 16 vCPUs (AMD EPYC).", "r²SCAN+rVV10 single point (76 atoms, 60 k-points): 49 s on 16 vCPUs (AMD EPYC).", "Together these used 22 vCPU-minutes."]}}